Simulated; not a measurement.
{"series": "Crystals of Fe with 2 ligands bound by 2 N", "what_changes": "the ligands, or the crystal's form", "about": "These values are gathered from the members' own records, and the series may have further members that aren't given here. A pair of members is compared in the methods that have both. The methods disagree on it if two put it in opposite orders, each by more than any stated margin, and it's otherwise too close to tell if one is within that margin. Signs are counted likewise. A percentage is null where the mean size is within the margin. Agreement between methods doesn't show that they're right.", "quantities": [{"quantity": "the static energy of sublimation, in kJ/mol", "methods_and_checks": ["Plane-wave PAW DFT in VASP 6.6.1, at 520 eV, without spin–orbit coupling. rev-vdW-DF2 relaxed the crystal, with its cell and in its starting symmetry unless a mode at Γ proved clearly unstable, and the free molecule. r²SCAN-D4, r²SCAN+rVV10 and, in all but the dearest crystals, PBE0-D4 are single points on those structures. The compound is taken to stay this crystal and to evaporate whole: melting, other crystal forms, the loss of a ligand and decomposition weren't calculated, so a value doesn't show that it can be sublimed. In a check against measurements, rev-vdW-DF2 met our marks for enthalpies and temperatures, but missed our mark for changes between like compounds. They're mostly halides, carbonyls, cyclopentadienyls and β-diketonates, with no amide or alkoxide. Some vibrations, single points and gases' shapes were redone after its first scores. On 69 measured crystals the enthalpy's mean error was 13% in rev-vdW-DF2, 13% in r²SCAN-D4, 19% in r²SCAN+rVV10 and 11% in PBE0-D4, with biases of +8%, +3%, +17% and +3%. Part of that is the measurements', as two of one compound differ by 13% on average, in the 39 that have several. In rev-vdW-DF2 the change between 92 like pairs was off by 14 kJ/mol (81% of its mean size), with the right sign in 40 of the 53 changes of 10 kJ/mol or more. On 29, the kelvins at which a measured pressure is reached were off by 8%, 12%, 8% and 12%, in that order of methods, and the pressures by a mean 1.0, 1.6, 1.0 and 1.7 powers of ten. For the 16 metal-organics, hypothetical packings included, log10 of the calculated pressure over the measured one averaged +1.2, +1.9, +0.1 and +2.4, and 9 M(acac)3's entropies of sublimation were 12 to 20% too high, which r²SCAN+rVV10's high enthalpies offset. Hypothetical packings were off by 24% in 25 enthalpies and 15% in 6 temperatures, in rev-vdW-DF2. The worst temperature, ZrBr4's, was off by -44%."], "members": [{"member": "Fe(tBu-dad)2 (tBu-dad is CC(C)(C)N=CC=NC(C)(C)C) in Pnma, COD 4065214", "rev-vdW-DF2": 127.4, "r²SCAN-D4": 112.7, "r²SCAN+rVV10": 131.7, "PBE0-D4": 102.3}, {"member": "Fe(tBu-amd)2 (tBu-amd is CC(C)(C)N=C(C)[N-]C(C)(C)C) in Aea2, COD 4312581", "note": "Free Fe(tBu-amd)2 has 1 mode under 15 cm⁻¹ in size. Unless it's only a group's turning, such a mode swings too far in the harmonic model, and each may overstate the pressure two to four times.", "rev-vdW-DF2": 130.7, "r²SCAN-D4": 120.3, "r²SCAN+rVV10": 141.0, "PBE0-D4": 109.1}, {"member": "Fe(C13H15N2)2 (C13H15N2 is CC(C)(C)[N-]c1cccc2cccnc12) in C2/c, COD 4304710", "rev-vdW-DF2": 164.6, "r²SCAN-D4": 156.7, "r²SCAN+rVV10": 173.9}], "agreement": {"margin": 2.0, "all methods": {"on_each_member's_sign": {"agree": 3, "disagree": 0}, "on_each_pair's_order": {"agree": 3, "disagree": 0}}, "r²SCAN-D4 against rev-vdW-DF2": {"on_each_member's_sign": {"agree": 3, "disagree": 0}, "on_each_pair's_order": {"agree": 3, "disagree": 0}, "mean_difference": -11.0, "mean_absolute_difference_as_percent_of_the_mean_size": 7.8, "mean_absolute_difference_in_changes_between_members_as_percent_of_their_mean_size": 18.3}, "r²SCAN+rVV10 against rev-vdW-DF2": {"on_each_member's_sign": {"agree": 3, "disagree": 0}, "on_each_pair's_order": {"agree": 3, "disagree": 0}, "mean_difference": 7.97, "mean_absolute_difference_as_percent_of_the_mean_size": 5.7, "mean_absolute_difference_in_changes_between_members_as_percent_of_their_mean_size": 16.1}, "PBE0-D4 against rev-vdW-DF2": {"on_each_member's_sign": {"agree": 2, "disagree": 0}, "on_each_pair's_order": {"agree": 1, "disagree": 0}, "mean_difference": -23.4, "mean_absolute_difference_as_percent_of_the_mean_size": 18.1, "mean_absolute_difference_in_changes_between_members_as_percent_of_their_mean_size": 106.1}}}]}